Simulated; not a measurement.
{"formula": "Cu2Mg(PO4)2", "space_group": "C2", "property": "magnetic ground state among collinear orders", "method": {"name": "r²SCAN+U (U = 3 eV on Cu)", "program": "dft", "known_error": "It can choose the wrong order, or give one to a crystal that really has none, and on three antiferromagnets of divalent Cu in our tests, r²SCAN with a U made the strongest coupling 1.3 to 1.9 times the measured one. Its competing phases and elements may have used any of our builds. Put on one zero, their energies agreed within 0.13 meV per atom in nine of ten, but about one magnetic run in fifty ended in another state."}, "notes": ["The moments are spins alone, and a site's is that within a sphere whose radius is about 0.4 of its atom's shortest bond.", "A label such as Cu1 counts that element's sites, in the structure's order.", "In our tests on ten oxides and oxychlorides of divalent Cu, the gap in r²SCAN with a U missed measured ones by 0.4 eV on average, and was from 1.0 too narrow to 0.4 too wide."], "caution": "Some of these results are doubtful; see the notes after them.", "structure": {"cell": {"a": 5.518, "b": 9.483, "c": 6.061, "beta": 116.25}, "sites": [["Cu", "2a", 0, 0, 0], ["Cu", "2b", 0, 0.2313, 0.5], ["Mg", "2a", 0, 0.3482, 0], ["P", "2a", 0, 0.6399, 0], ["P", "2b", 0, 0.895, 0.5], ["O", "4c", 0.0433, 0.9947, 0.3233], ["O", "4c", 0.1029, 0.5377, 0.8621], ["O", "4c", 0.2337, 0.7415, 0.1571], ["O", "4c", 0.2491, 0.8002, 0.6459]], "relaxed_in": "r²SCAN+U (U = 3 eV on Cu)", "starting_structure": "a calculated one from the Materials Project"}, "values": {"magnetic_order": "antiferromagnetic", "kind_of_order_is_decided_in_this_method": true, "net_moment_μB_per_formula_unit": 0.0, "site_moments_μB": {"Cu1": [0.73, -0.73], "Cu2": [0.76, -0.76], "O1": [0.04, -0.04], "O2": [0.05, -0.05], "O3": [0.04, -0.04], "O4": [0.04, -0.04]}, "list_of_orders": [{"order": "the ground state's order (spins opposed in half of the Cu1–Cu2 pairs at 3.74 Å, half at 3.99 Å and none of the Cu1–Cu1 pairs at 5.49 Å)", "energy_meV_per_magnetic_atom": -3.7}, {"order": "spins opposed in half of the Cu1–Cu2 pairs at 3.74 Å, half at 3.99 Å and all of the Cu1–Cu1 pairs at 5.49 Å", "energy_meV_per_magnetic_atom": -3.6}, {"order": "spins opposed in half of the Cu1–Cu2 pairs at 3.74 Å, all at 3.99 Å and half of the Cu1–Cu1 pairs at 5.49 Å", "energy_meV_per_magnetic_atom": -2.3}, {"order": "parallel spins", "energy_meV_per_magnetic_atom": 0}, {"order": "spins opposed in all of the Cu1–Cu2 pairs at 3.74 Å, half at 3.99 Å and half of the Cu1–Cu1 pairs at 5.49 Å", "energy_meV_per_magnetic_atom": 0.1}]}, "ground_state": {"method": "r²SCAN+U", "program": "dft", "energy_above_hull_meV_per_atom": 71}, "notes_on_the_results": {"notes": ["By their coarse meshes of k-points, the list's energies can be several meV off.", "Another structure of this formula, one from the Materials Project in space group P1, lies 71 meV per atom below the crystal.", "Spins are opposed in half of the Cu1–Cu2 pairs at 3.74 Å and in half at 3.99 Å. The spins form (001) layers 2.7 Å apart, two up and two down.", "This is the lowest state found from 11 collinear starts. The list's distances and energies, per Cu, are from rougher runs with fewer k-points, on the structure relaxed from parallel spins. With the full k-points, and relaxed only where that promised a gain, this state lies 3.7 meV per Cu below parallel spins. Relaxing this order promised next to no gain, so its structure is the one to which the parallel start relaxed. The list leaves out further states, from −2.3 up.", "The electrons with a U may settle in several states, and this is the lowest that a search found in this cell."]}}